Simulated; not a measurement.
{"formula": "UFe2Ni", "space_group": "P4/mmm", "property": "magnetic ground state among collinear orders", "method": {"name": "r²SCAN", "program": "dft", "known_error": "On compounds of Ce, Yb and the actinides in our tests, it told rightly whether a magnet has a net moment or is an antiferromagnet in 29 of 41, and gave moments to 30 of 43 that have no magnetic order. Its competing phases and elements may have used any of our builds. Put on one zero, their energies agreed within 0.13 meV per atom in nine of ten, but about one magnetic run in fifty ended in another state."}, "notes": ["The moments are spins alone, and a site's is that within a sphere whose radius is about 0.4 of its atom's shortest bond.", "The values with spin–orbit coupling rest on a further run, with no atom moved and the spins started along c. All the others leave it out. A small change in an actinide's spin doesn't show that the coupling matters little.", "Moments that are too large can reverse the polarisation's sign, as they do in iron.", "r²SCAN puts the magnetic metals Cr, Fe and Co too low in energy beside many of their compounds, so one that has been made can seem unstable, most of all where that element is among its competing phases.", "A partly filled 5f shell has several states in r²SCAN, and a calculation can end in one that is up to 0.1 eV per atom above the lowest, with another gap and another ranking of the magnetic orders. In our tests, r²SCAN's volumes for metals with moments on uranium ran from 4% too small to 7% too large.", "The moments on uranium are the spins alone, without the orbital moment, which opposes the spin and is usually as large or larger. The real moments on uranium, and their order, may be quite different, and in many such metals they vanish.", "In our tests r²SCAN made most magnetic metals' net moments too large, a few by over half. A weak moment can be several times too large, and even a large one may not be real.", "DFT can miss strong correlation in the 5f bands of uranium, so the real states at the Fermi level may be quite different."], "caution": "Some of these results are doubtful; see the notes after them.", "structure": {"cell": {"a": 3.828, "c": 3.715}, "sites": [["U", "1a", 0, 0, 0], ["Fe", "2e", 0, 0.5, 0.5], ["Ni", "1c", 0.5, 0.5, 0]], "relaxed_in": "r²SCAN", "starting_structure": "a calculated one from the Alexandria database"}, "values": {"magnetic_order": "ferrimagnetic", "kind_of_order_is_decided_in_this_method": true, "net_moment_μB_per_formula_unit": 1.6, "magnetisation_T": 0.34, "site_moments_μB": {"U": -1.73, "Fe": 1.94, "Ni": 0.18}, "spin_polarisation_at_fermi_level_percent": -87, "with_spin_orbit": {"sizes_of_spin_moments_μB": {"U": 1.59, "Fe": 1.92, "Ni": 0.18}, "net_spin_moment_μB_per_formula_unit": 1.7}, "without_it_on_the_same_k_points": {"sizes_of_spin_moments_μB": {"U": 1.73, "Fe": 1.94, "Ni": 0.18}, "net_spin_moment_μB_per_formula_unit": 1.59}, "list_of_orders": [{"order": "the ground state's order (spins opposed in all of the Fe–U pairs at 2.67 Å, none of the Fe–Fe pairs at 2.71 Å and none at 3.72 Å)", "energy_meV_per_magnetic_atom": 0}, {"order": "spins opposed in none of the Fe–Fe pairs at 2.71 Å and all at 3.72 Å (no moment on U and 1.5 μB on Fe)", "energy_meV_per_magnetic_atom": 149}, {"order": "spins opposed in 3/4 of the Fe–U pairs at 2.67 Å, half of the Fe–Fe pairs at 2.71 Å and none at 3.72 Å (1.0 μB on U and 1.2 to 1.8 μB on Fe)", "energy_meV_per_magnetic_atom": 163}]}, "ground_state": {"method": "r²SCAN", "program": "dft", "energy_above_hull_meV_per_atom": 159}, "notes_on_the_results": {"notes": ["By their coarse meshes of k-points, the list's energies can be several meV off.", "The polarisation is averaged over about 0.1 eV, and is negative since it favours the minority spin.", "Spins are opposed in all of the Fe–U pairs at 2.67 Å and in none of the Fe–Fe pairs at 2.71 Å.", "This is the lowest state found from 15 collinear starts. The list's distances and energies, per U or Fe atom, are from rougher runs with fewer k-points, on the structure relaxed from parallel spins. Some spins of a parallel start turned over by themselves, so there is no relaxed parallel state to compare with. The list leaves out further states, from +200 up."]}}